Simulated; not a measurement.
{"formula": "CdSe", "space_group": "Fm-3m", "property": "surface energy and work function", "of": {"face": "(1 0 0)", "terminations": ["CdSe, with CdSe at 2.84 Å beneath it as cut", "CdSe, with CdSe at 2.84 Å beneath it as cut"]}, "method": {"name": "r²SCAN on a slab", "program": "dft", "known_error": "In our r²SCAN tests, work functions were 0.2 eV too low on average and up to 0.7 (37 faces of 16 crystals), and five elements' mean surface energies within 21% of measurement; compounds' are untested."}, "notes": ["The surface stress is rough: in our test on one face of a metal, it went from 0.8 to 1.9 N/m with the mesh and the thickness.", "The cut breaks 12.4 Cd–Se (2.84 Å) bonds per nm², for the two new faces together.", "The slab's two sides end in the same planes, but their atoms may lie differently, so its energy and stress are their means, and any pair of numbers has one for each.", "The slab is bare and stoichiometric. A learned potential (PET-OMat) chose its cut and starting positions, from which r²SCAN relaxed it. A reconstruction may have been missed, and no other thickness was tried.", "The remaining notes are on the crystal's structure and ground state.", "A real form can lie above another if it is made at high pressure or temperature. DFT can also misrank two forms, as r²SCAN puts rutile above anatase, and hcp Co above bcc."], "caution": "Some of these results are doubtful; see the notes after them.", "structure": {"cell": {"a": 5.685}, "sites": [["Cd", "4a", 0, 0, 0], ["Se", "4b", 0.5, 0.5, 0.5]], "relaxed_in": "r²SCAN", "starting_structure": "a calculated one from the Materials Project", "slab": {"atoms": 20, "thickness_A": 14.2, "surface_cell": {"a": 4.02, "b": 8.04, "gamma": 90.0}}}, "values": {"mean_surface_energy_J_per_m2": 0.27, "work_function_eV": null, "mean_tensile_surface_stress_averaged_over_directions_N_per_m": 0.1, "outer_atoms_move_out_from_slab_middle_A": [{"Cd": -0.14, "Se": {"least": 0.09, "greatest": 0.32}}, {"Cd": -0.08, "Se": {"least": -0.07, "greatest": 0.81}}]}, "ground_state": {"method": "r²SCAN", "program": "dft", "energy_above_hull_meV_per_atom": 104, "magnetic_order": "none"}, "notes_on_the_results": {"notes": ["The crystal has next to no gap, but the slab has one of 0.78 eV, and its Fermi level is taken at the middle of that. So its levels are unreliable, and aren't given as values.", "Relaxing doubles the face's cell.", "It moves Se atoms by up to 1.2 Å, so the values are of a face that has rearranged, and may no longer end as it was cut.", "The atoms of so soft a crystal can stay where the learned potential left them, with forces under the limit, so the outer atoms' moves are unsure.", "The remaining notes are on the crystal's structure and ground state.", "The crystal lies 104 meV per atom above another structure of this formula, a measured one (COD 9016056) in space group P6_3mc.", "The ground state's bands, in r²SCAN, touch or overlap only slightly, and that functional can close a real gap."]}, "run_times": {"this_property": ["The learned potential PET-OMat, first guess at the structure, which DFT may not use (2 atoms): 14 s on 4 vCPUs (AMD EPYC).", "The learned potential PET-OMat, screening and relaxations of candidate slabs, 3 runs (at most 112 atoms): from 30 s (1 face) to 2.4 min (7 faces) on 16 vCPUs (AMD EPYC), summing to 3.8 min.", "r²SCAN relaxation in a fixed cell, 3 runs (cell with vacuum): from 40 s (20 atoms, 54 k-points, 5 steps) to 1.9 min (36 atoms, 30 k-points, 7 steps) on 16 vCPUs (AMD EPYC), summing to 4.2 min.", "r²SCAN single point, 4 runs: from 31 s (4 atoms, 2,128 k-points) to 90 s (20 atoms, 98 k-points, cell with vacuum) on 16 vCPUs (AMD EPYC), summing to 3.9 min.", "r²SCAN single point, 2 runs (4 atoms): 70 s (2,254 k-points) and 74 s (2,240 k-points) on 4 vCPUs (AMD EPYC).", "r²SCAN single point with band energies, 3 runs (cell with vacuum): from 44 s (20 atoms, 112 k-points, bands at 26 k-points) to 1.8 min (20 atoms, 98 k-points, bands at 35 k-points) on 16 vCPUs (AMD EPYC), summing to 4.2 min.", "Together these used 4.5 vCPU-hours.", "These runs were for 3 cuts of its faces together."]}}